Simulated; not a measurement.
{"formula": "La2Fe3Ni", "space_group": "R-3m", "property": "plasma frequency and Fermi velocity", "method": {"name": "r²SCAN", "program": "The DFT code and BoltzTraP2 26.3.1", "known_error": "In our tests on 28 metals, its plasma frequencies missed the measured ones by 13% in the median and were mostly too high, most of all in the magnets Fe and FeSn, at 1.7 and 2.6 times the measured."}, "notes": ["BoltzTraP2 interpolated the bands from 2128 irreducible k-points. The sums over the Fermi surface are at 300 K, without spin–orbit coupling. The plasma frequency is Drude's, unscreened. All electrons are taken to have one mean free path λ, which isn't calculated. Correlations that make electrons heavier are left out.", "These are the figures of the magnetic order that is given, and can change much with that order.", "The remaining notes are on the crystal's structure and ground state.", "r²SCAN puts the magnetic metals Cr, Fe and Co too low in energy beside many of their compounds, so one that has been made can seem unstable, most of all where that element is among its competing phases.", "r²SCAN can give a metal moments that are too large, or that the real one lacks, and can choose the wrong order."], "structure": {"cell": {"a": 5.193, "c": 13.714}, "sites": [["La", "6c", 0, 0, 0.3763], ["Ni", "3a", 0, 0, 0], ["Fe", "9d", 0.5, 0, 0.5]], "relaxed_in": "r²SCAN", "starting_structure": "a guess, made by putting other elements into a known structure and scaling its cell"}, "values": {"plasma_frequency_eV": 2.18, "rms_fermi_velocity_1e5_m_per_s": 1.65, "resistivity_times_mean_free_path_1e-16_ohm_m2": 19.5, "lowest_plasma_frequency_eV": 1.47, "highest_plasma_frequency_eV": 2.45, "resistivity_times_mean_free_path_along_best_axis_1e-16_ohm_m2": 15.9, "resistivity_times_mean_free_path_along_worst_axis_1e-16_ohm_m2": 35.6}, "ground_state": {"method": "r²SCAN", "program": "dft", "energy_above_hull_meV_per_atom": 238, "magnetic_order": "antiferromagnetic"}, "notes_on_the_results": {"notes": ["The plasma frequency is 2.45 eV in the ab plane and 1.47 along c, with a root mean square of 2.18. On their own k-mesh, these sums have 1.18 states per eV and atom at the Fermi level.", "The resistivity times λ is 15.9 × 10⁻¹⁶ Ω m² in the ab plane and 35.6 along c, with a harmonic mean of 19.5."]}, "run_times": {"this_property": ["r²SCAN single point with band energies, 14 runs (12 atoms, 512 k-points, spin-polarised): from 27 s (bands at 48 k-points) to 2.3 min (bands at 425 k-points) on 16 vCPUs, summing to 16 min.", "BoltzTraP2, band interpolation and Boltzmann transport, 5 runs (12 atoms, 16 bands): from 5 s (48 irreducible k-points) to 41 s (2,128 irreducible k-points) on 4 vCPUs (AMD EPYC), summing to 70 s.", "Together these used 4.3 vCPU-hours."]}}